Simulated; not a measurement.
{"formula": "Tb2NiAs2", "space_group": "P6_3/mmc", "property": "electric field gradients and quadrupole couplings", "method": {"name": "r²SCAN", "program": "our DFT code", "known_error": "In our tests on 74 crystals, 83 quadrupole couplings of various elements lay typically 10% from the measured ones, and within 25% four times in five, though small ones can be far off."}, "notes": ["The gradients are for atoms at rest. Vzz is the tensor's principal value of largest size. A coupling is the size of eQVzz/h, for the isotope's tabulated quadrupole moment Q (Stone, IAEA, INDC(NDS)-0833, 2021). A site's number counts its element's sites in the structure's order.", "The gradient at Ni is less sure than the known error says. In our repeats of gradients over 0.3 × 10²¹ V/m² that passed our other checks, our DFT code's and VASP's sizes differed by over a quarter at 17 of 48 sites of Ni and 12 of 44 of Ir, against 4% of all others.", "In our tests on five metals of lanthanides with 4f in the core, each relaxed in both codes, our DFT code's and VASP's gradients at atoms other than the lanthanide and Pt differed by up to a quarter, and small ones and their asymmetries by more.", "Any hyperfine field from the 4f moments of Tb is left out.", "The remaining notes are on the crystal's structure and ground state.", "Tb is calculated as trivalent, with its 4f electrons held in the core, so their moment and levels are left out. Its PAW file is pslibrary's, regenerated with an added f projector that was set by agreement with VASP."], "caution": "Some of these results are doubtful; see the notes after them.", "values": {"sites": {"Tb": {"Vzz_1e21_V_per_m2": null}, "Ni": {"Vzz_1e21_V_per_m2": 3.72, "asymmetry": 0.0, "isotope": "61Ni", "quadrupole_coupling_size_MHz": 14.6, "highest_NQR_line_MHz": 7.3}, "As1": {"Vzz_1e21_V_per_m2": 3.1, "asymmetry": 0.0, "Vzz_axis": "along c", "isotope": "75As", "quadrupole_coupling_size_MHz": 23.3, "highest_NQR_line_MHz": 11.6}, "As2": {"Vzz_1e21_V_per_m2": -4.41, "asymmetry": 0.0, "Vzz_axis": "along c", "isotope": "75As", "quadrupole_coupling_size_MHz": 33.2, "highest_NQR_line_MHz": 16.6}}}, "structure": {"cell": {"a": 4.086, "c": 14.331}, "sites": [["Tb", "4f", "1/3", "2/3", 0.6175], ["Ni", "2b", 0, 0, 0.25], ["As", "2a", 0, 0, 0], ["As", "2c", "1/3", "2/3", 0.25]], "relaxed_in": "r²SCAN", "starting_structure": "a calculated one from the Materials Project"}, "ground_state": {"method": "r²SCAN", "program": "our DFT code", "energy_above_hull_meV_per_atom": 28, "magnetic_order_without_4f_moments": "none"}, "notes_on_the_results": {"notes": ["In 10²¹ V/m², Vzz comes out as −1.53 (asymmetry 0.00) at Tb. That isn't given as a value, since the 4f electrons are frozen as a round shell, which leaves out their own gradient.", "By Löwdin's projections, As1's p orbital along the axis of Vzz holds 1.32 electrons, and the two across it 1.35 each on average; As2's p orbital along the axis of Vzz holds 1.41 electrons, and the two across it 1.31 each on average. These counts move charge from anions to cations, so they compare only between sites with like neighbours, and to about 0.03 electron. In our tests an imbalance of under 0.2 electron followed the gradient poorly.", "At Ni, a coarser mesh of k-points may change the gradient by up to a quarter, or by 0.04 × 10²¹ V/m² where it is small."]}, "run_times": {"this_property": ["Our DFT code, r²SCAN single point with electric field gradients, 2 runs (10 atoms): 12 s (1,280 k-points) and 22 s (2,400 k-points) on 16 vCPUs (AMD EPYC).", "Our DFT code, r²SCAN single point (10 atoms, 576 k-points): 44 s on 4 vCPUs (AMD EPYC).", "Together these used 12 vCPU-minutes."]}}